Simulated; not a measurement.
{"formula": "Mg0.375Zn0.625SiP2", "space_group": "I-42d", "property": "random alloy", "of": {"alloy": "Mg1-xZnxSiP2", "x": 0.625}, "method": {"name": "r²SCAN on a special quasirandom cell of 128 atoms, at 0 K and without the entropy of mixing; the gap is HSE06's without spin–orbit coupling, self-consistent on one k-point, plus what a dense mesh adds in the end members, and with degenerate band edges averaged", "program": "The DFT code, and icet 4.0 for the arrangement", "known_error": "In our tests on 14 alloys of tetrahedral semiconductors, the gap (with spin–orbit coupling, where that was calculated) was on average 0.2 eV narrower than the measured one (mostly at low temperature); outside the nitrides the bowing was on average 0.1 eV off, and usually too small; and six alloys' interaction parameters lay on average 0.03 eV from those fitted to phase diagrams, usually above."}, "notes": ["A point with no name holds a band edge of an end member, and in the alloy may lie on a valley's slope.", "The distances are means over each shared site's 4 nearest atoms.", "The formation energy is relative to hcp Mg, hcp Zn, diamond Si and black P (measured enthalpies usually start from red P or else from white P, which lies higher).", "Coordinates of k are in the reciprocal axes of the conventional cell."], "values": {"band_gap_eV": 2.01, "band_gap_with_spin_orbit_eV": 2.01, "gap_type": "direct", "valence_top_at": "Γ", "conduction_bottom_at": "Γ", "gaps_to_the_conduction_edge_at_other_points_eV": {"near k = (0.1, 0, 1)": 2.23}, "bowing_at_this_x_eV": -0.08, "end_members_gaps_in_this_structure_eV": {"MgSiP2": 2.0, "ZnSiP2": 1.98}, "mixing_energy_meV_per_atom": 11.6, "interaction_parameter_eV_per_shared_site": 0.197, "formation_energy_eV_per_atom": -0.438, "density_g_per_cm3": 2.96, "volume_Å3_per_atom": 19.65, "volume_above_vegards_law_percent": 0.0, "mean_nearest_neighbour_distances_Å": {"Mg–P": 2.5, "Zn–P": 2.39}}, "structure": {"cell": {"a": 5.487, "c": 10.441}, "sites": [[{"Mg": 0.375, "Zn": 0.625}, "4a", 0, 0, 0], ["Si", "4b", 0, 0, 0.5], ["P", "8d", 0.2766, 0.25, 0.125]], "relaxed_in": "r²SCAN", "starting_structure": "one between the relaxed MgSiP2 and ZnSiP2, both begun in the structure of MgSiP2, which is a calculated one from the Open Quantum Materials Database"}, "ground_state": {"method": "r²SCAN", "program": "dft", "energy_above_hull_meV_per_atom": 12}, "notes_on_the_results": {"notes": ["The structure is the supercell's average, in MgSiP2's symmetry, and the atoms lie up to 0.14 Å from its sites. A learned potential took the relaxation's first steps, and DFT finished it."]}, "run_times": {"this_property": ["r²SCAN single point, 2 runs (8 atoms): 9 s (245 k-points) and 12 s (75 k-points, spin-polarised) on 4 vCPUs (Intel Xeon).", "r²SCAN relaxation (8 atoms, 75 k-points, 5 steps): 9 s on 4 vCPUs (Intel Xeon 6975P-C).", "r²SCAN single point with band energies, 2 runs (8 atoms, 75 k-points): 7 s (bands at 3 k-points) and 12 s (bands at 59 k-points) on 4 vCPUs (Intel Xeon).", "The learned potential PET-MAD, first guess at the structure, which DFT may not use (8 atoms): 14 s on 4 vCPUs (AMD EPYC).", "r²SCAN single point, 5 runs (8 atoms): from 6 s (75 k-points, spin-polarised) to 10 s (128 k-points) on 4 vCPUs (AMD EPYC), summing to 40 s.", "r²SCAN relaxation, 3 runs (8 atoms): from 6 s (36 k-points, 2 steps) to 10 s (36 k-points, 5 steps) on 4 vCPUs (AMD EPYC), summing to 25 s.", "r²SCAN relaxation (128 atoms, 2×2×2 k-mesh, 5 steps): 88 s on 16 vCPUs (AMD EPYC).", "r²SCAN single point with band energies, 4 runs (8 atoms): from 5 s (75 k-points, bands at 11 k-points) to 9 s (75 k-points, bands at 61 k-points) on 4 vCPUs (AMD EPYC), summing to 27 s.", "r²SCAN single point with band energies (128 atoms, 1 k-point, bands at 9 k-points): 83 s on 16 vCPUs (AMD EPYC).", "The learned potential PET-MAD, relaxations of the shaken end members, with the choice of their supercell (128 atoms): 1.8 min on 4 vCPUs (AMD EPYC).", "HSE06 single point with band energies, 4 runs (8 atoms, bands at 5 k-points): from 11 s (75 k-points) to 13 s (16 k-points) on 16 vCPUs (AMD EPYC), summing to 49 s.", "icet and the learned potential PET-MAD, search for a special quasirandom structure, and its relaxation to start DFT from (128 atoms): 72 s on 4 vCPUs (AMD EPYC).", "r²SCAN+SOC single point with band energies, 2 runs (8 atoms, 16 k-points, bands at 5 k-points): 10 to 12 s each on 4 vCPUs (AMD EPYC).", "HSE06 single point with unfolded bands (128 atoms, 1 k-point, bands at 3 k-points): 18 min on 32 vCPUs (AMD EPYC).", "Together these used 11 vCPU-hours.", "Its runs, timed or not, include those on its pure end members."]}}